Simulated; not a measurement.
{"formula": "Ni6CuAl", "space_group": "P4/mmm", "property": "optical response and colour of a metal", "method": {"name": "r²SCAN", "program": "dft", "known_error": "In our tests on 21 metals, its reflectance near 633 nm missed the measured one by 4 percentage points in the median, but by 19 to 28 in copper, TiN and AuAl₂, and in an earlier test by 38 in VN."}, "notes": ["The spectrum is that of independent particles, without local fields or spin–orbit coupling. The free electrons' damping isn't calculated, but taken as 0.1 eV. The transitions between bands are smeared by 0.1 eV, and their lifetimes, which would smooth peaks and dips, are left out.", "A reflectance is a flat surface's at normal incidence, and the colour is that of its mirror reflection in daylight. They and ε are means over polarisations. The film is free-standing and has that mean ε, and the sunlight is AM1.5G. The sphere is far smaller than the wavelength, and a value for a range is a mean over photon energy.", "These are the figures of the magnetic order that is given, and can change much with that order. The plasma energy and colour can be far off if the moments are false.", "The lowest plasmon is taken as the first energy at which ε₁ rises through zero with an ε₂ under 2, or under 5 if that zero is sharp.", "The remaining notes are on the crystal's structure and ground state.", "r²SCAN can give a metal moments that are too large, or that the real one lacks, and can choose the wrong order."], "structure": {"cell": {"a": 3.51, "c": 7.044}, "sites": [["Ni", "1a", 0, 0, 0], ["Ni", "1b", 0, 0, 0.5], ["Ni", "4i", 0, 0.5, 0.2484], ["Cu", "1c", 0.5, 0.5, 0], ["Al", "1d", 0.5, 0.5, 0.5]], "relaxed_in": "r²SCAN", "starting_structure": "a calculated one from the Materials Project"}, "values": {"unscreened_plasma_energy_of_free_electrons_eV": 5.0, "least_unscreened_plasma_energy_over_polarisations_eV": 4.78, "polarisation_of_plasmon_and_onset": "none, as they are those of the mean ε", "lowest_plasmon_eV": null, "interband_onset_eV": null, "reflectance_percent": {"450 nm": 62, "550 nm": 64, "633 nm": 65, "650 nm": 66}, "permittivity_at_633_nm": {"ε1": -10, "ε2": 20}, "interband_ε2": {"0.5 eV": 69, "0.75 eV": 70, "1 eV": 51, "1.25 eV": 36, "1.5 eV": 25, "2 eV": 19, "3 eV": 9.6, "5 eV": 6.9}, "plasmonic_quality_−ε1/ε2_at_633_nm": 0.52, "colour_CIELAB": {"L*": 84, "a*": 0, "b*": 2, "C*": 2}, "sunlight_absorbed_by_an_opaque_piece_percent": 30, "daylight_through_a_10_nm_film_percent": 23, "width_of_hyperbolic_range_eV": 0.0, "absorption_of_a_small_sphere_in_water_um2_per_um3": {"400 to 700 nm": 17, "700 to 1350 nm": 3.7}, "mean_interband_ε2_from_800_to_2500_nm": 50}, "ground_state": {"method": "r²SCAN", "program": "dft", "energy_above_hull_meV_per_atom": 38, "magnetic_order": "ferromagnetic"}, "notes_on_the_results": {"notes": ["The free electrons' plasma energy is 5.00 eV (5.1 across c and 4.8 along c). The mean ε₁ first rises through zero at 4.56 eV, but with an ε₂ of 5.3 that is too damped to count as a plasmon. The mean ε has no plasmon up to 24 eV.", "Up to 8 eV, the mean ε₂ of the transitions between bands has a local peak of 7.7 at 5.4 eV. It is already over 1 at 0.3 eV, the lowest energy that is looked at, so no onset is given.", "Between 0.5 and 5 eV, a small sphere of it in water absorbs with its most prominent peak at 4.14 eV, where its cross-section for each volume is 71 μm² per μm³ and ε is −2.0 + 5.8i for the polarisation that absorbs most. The sphere's plasmon needs ε₁ near −3.5 and a small ε₂.", "From 5.21 eV to 5.36 eV, ε₁ is negative for one polarisation and positive for another, and that is the widest of several such stretches. But to count as hyperbolic it has to be larger in size than ε₂ in both, and no such range is 0.05 eV wide. Within that stretch it comes nearest at 5.28 eV, where ε is 0.24 + 7.7i across c and −0.17 + 7.0i along c."]}, "run_times": {"this_property": ["r²SCAN single point with independent-particle optics (8 atoms, 980 k-points, 245-point k-mesh for the optics, 129 bands, k·p interpolation between the k-points, spin-polarised): 3.5 min on 4 vCPUs (Intel Xeon)."]}}